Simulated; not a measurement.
{"formula": "Eu2BN2Br", "space_group": "R-3m", "property": "lattice thermal conductivity", "of": {"temperature_K": 300}, "method": {"name": "the phonons' Boltzmann equation with three-phonon, four-phonon and isotope scattering but none by spins, and wave-like tunnelling between branches, on forces from r²SCAN", "program": "The DFT code, phono3py 4.13 and FourPhonon 1.3, with our own scripts for the force constants", "known_error": "In our test of r²SCAN near 300 K on 44 crystals that are bonded in three dimensions, it lay typically 13% above single crystals' measured values and 50% above polycrystals', and one in ten was off by a factor of 2. None of those was a metal or a magnet, or held hydrogen."}, "notes": ["The crystal is taken as perfectly ordered, and any mixing of its elements on one kind of site, as in a solid solution, would usually lower the conductivity, and greatly if their masses differ widely.", "The conductivity is a mean over directions, for the perfect lattice as it is at 0 K, whether or not that survives to this temperature.", "The force constants were fitted to the forces in 124 randomly displaced supercells, without the long-range forces of Born charges, for which the crystal's gap in r²SCAN is too narrow.", "The forces are those of the ferromagnetic state that was calculated, at 0 K. Heat that the spins carry is left out, and so is their scattering of phonons. That scattering would lower the lattice's part, above all where the spins are disordered. In our test at 300 K, MnF₂, MnO and MnTe, and NiO and Fe₂O₃ with a U, came out at 0.7 to 1.4 times their measured conductivities, but Cr₂O₃ at 3.4 times.", "The strongest bonds set the cubic forces' share, which says little of a loosely held atom.", "The carriers' medians are weighted by the heat that each mode carries, and that of the free path needn't be the product of the other two. These medians follow whichever modes still carry the heat, so more scattering can raise them.", "The carriers' speed along a direction is only its part that way, and the figures that name no direction are of the mean.", "Branches are counted from the lowest at each wavevector.", "The phonons' mesh has 2,025 wavevectors, and a listed mode's share of the heat is that of all its equivalent wavevectors together. The modes nearest Γ also stand for the longer waves that the mesh misses, so their shares, and those of the lowest frequencies, depend on the mesh. The four-phonon rates are sampled at random, so the lifetime and share of a mode that is scattered mostly that way can be far off.", "Tunnelling between branches is in the conductivity, and is left out of the shares of the heat and of the medians.", "The grains' walls are taken to scatter every phonon. The values by axis within one grain include tunnelling.", "The heat capacity and the diffusivity too are the vibrations' alone.", "Wavevectors q are in the reciprocal axes of the conventional cell.", "The remaining notes are on the crystal's structure and ground state.", "r²SCAN can make the volume of a compound of divalent Eu 5% too small.", "r²SCAN puts europium's filled 4f states too high, so the real gap may be much wider than r²SCAN's.", "r²SCAN can choose the wrong magnetic order, or give one to a crystal that really has none."], "caution": "Some of these results are doubtful; see the notes after them.", "values": {"conductivity_W_per_m_K": 4.7, "conductivity_by_axis_W_per_m_K": {"a": 5.7, "b": 5.7, "c": 2.7}, "isotopically_pure_conductivity_W_per_m_K": 4.8, "conductivity_in_100_nm_grains_W_per_m_K": 3.6, "conductivity_by_axis_within_one_100_nm_grain_W_per_m_K": {"a": 4.4, "b": 4.4, "c": 1.9}, "frequency_below_which_heat_is_carried_in_100_nm_grains_cm-1": {"50%": 62, "90%": 95}, "percent_of_heat_by_the_lowest_three_branches_in_100_nm_grains": 60, "lattice_thermal_diffusivity_mm2_per_s": 2.9, "isochoric_heat_capacity_MJ_per_m3_K": 1.61, "heat_carriers": {"median_free_path_nm": 22, "median_speed_km_per_s": 1.8, "median_lifetime_ps": 11, "percent_of_heat_capacity_that_carries_half_the_heat": 5.3}, "heat_carriers_along_the_best_direction": {"median_speed_km_per_s": 1.4, "median_lifetime_ps": 11, "percent_of_heat_capacity_that_carries_half_the_heat": 3.3}, "heat_carriers_along_the_worst_direction": {"median_speed_km_per_s": 1.2, "median_lifetime_ps": 13, "percent_of_heat_capacity_that_carries_half_the_heat": 1.3}, "frequency_below_which_heat_is_carried_cm-1": {"50%": 58, "90%": 91}, "percent_of_heat_by_frequency_cm-1": {"0 to 20": 10, "20 to 40": 18, "40 to 60": 25, "60 to 80": 27, "80 to 100": 14, "100 to 120": 3, "over 120": 3}, "percent_of_heat_by_branch": {"1": 18, "2": 21, "3": 26, "4": 16, "5": 7, "6": 4, "7 to 18": 8}, "modes_that_carry_the_most_heat": [{"branch": 3, "at": "q = (0, 1/15, 1/3)", "equivalent_wavevectors": 6, "frequency_cm-1": 27, "speed_km_per_s": 3.5, "lifetime_ps": 50, "percent_of_heat": 2.2}, {"branch": 1, "at": "q = (1/15, 0, 1/3)", "equivalent_wavevectors": 6, "frequency_cm-1": 13, "speed_km_per_s": 1.8, "lifetime_ps": 170, "percent_of_heat": 2.0}, {"branch": 2, "at": "q = (1/15, 0, 1/3)", "equivalent_wavevectors": 6, "frequency_cm-1": 14, "speed_km_per_s": 2.0, "lifetime_ps": 120, "percent_of_heat": 1.8}, {"branch": 3, "at": "q = (1/15, 0, 0)", "equivalent_wavevectors": 6, "frequency_cm-1": 25, "speed_km_per_s": 3.9, "lifetime_ps": 25, "percent_of_heat": 1.7}, {"branch": 2, "at": "q = (1/15, 0, 0)", "equivalent_wavevectors": 6, "frequency_cm-1": 13, "speed_km_per_s": 2.0, "lifetime_ps": 64, "percent_of_heat": 1.2}, {"branch": 3, "at": "q = (0, 0, 1/3)", "equivalent_wavevectors": 2, "frequency_cm-1": 15, "speed_km_per_s": 3.6, "lifetime_ps": 83, "percent_of_heat": 1.1}, {"branch": 3, "at": "q = (1/15, 0, 1/3)", "equivalent_wavevectors": 6, "frequency_cm-1": 29, "speed_km_per_s": 3.8, "lifetime_ps": 20, "percent_of_heat": 1.1}, {"branch": 3, "at": "q = (1/15, 1/15, 1/3)", "equivalent_wavevectors": 12, "frequency_cm-1": 44, "speed_km_per_s": 3.5, "lifetime_ps": 14, "percent_of_heat": 1.0}], "heat_capacity_weighted_anharmonic_linewidth_percent_of_frequency": 1.8, "cubic_forces_at_classical_thermal_displacements_percent_of_harmonic": 19, "four_phonon_percent_of_heat_carrying_phonons_scattering": 25, "tunnelling_percent_of_conductivity": 2}, "structure": {"cell": {"a": 4.025, "c": 26.604}, "sites": [["Eu", "6c", 0, 0, 0.2513], ["B", "3a", 0, 0, 0], ["N", "6c", 0, 0, 0.0505], ["Br", "3b", 0, 0, 0.5]], "relaxed_in": "r²SCAN", "starting_structure": "a calculated one from the Materials Project"}, "ground_state": {"method": "r²SCAN", "program": "dft", "energy_above_hull_meV_per_atom": 0, "magnetic_order": "ferromagnetic", "kind_of_order_is_decided_in_this_method": false}, "notes_on_the_results": {"notes": ["The conductivity would be 6% lower in the relaxation-time approximation.", "Our own correction for the longest sound waves, which phono3py's mesh samples poorly, gives 5% of the conductivity.", "No value is given without four-phonon scattering, since it came out over three times as high or unphysical, as can happen where a mode has almost no three-phonon decay on the mesh.", "By the fitted force constants, the lowest optical mode at Γ is 44 cm⁻¹, moving the atoms mostly perpendicular to c, with 92% of its kinetic energy on Eu; and the lowest mode of the waves that double the cell, at q = (0, 0, 3/2), is 24 cm⁻¹, moving the atoms mostly perpendicular to c, with 70% of its kinetic energy on Eu and 23% on Br. Under 40 cm⁻¹ the fit can be off by tens of cm⁻¹, and can hide a weak instability. A mode can be low because its atoms are heavy, so these shares needn't show which atom is held most loosely.", "A separate calculation of its harmonic spectrum, by frozen waves, found no imaginary mode at its own wavevectors.", "The remaining notes are on the crystal's structure and ground state.", "The magnetic order is undecided, since the lowest states are too close to rank with confidence.", "The gap depends on the order: in r²SCAN and on the same k-points, another state, with opposed spins and no net moment, has a gap that is 0.10 eV wider."]}, "run_times": {"this_property": ["Drawing of randomly displaced supercells: 1 s on 4 vCPUs (AMD EPYC).", "r²SCAN single point, 128 runs (spin-polarised): from 13 s (18 atoms, 54 k-points) to 82 s (30 atoms, 72 k-points) on 16 vCPUs (AMD EPYC), summing to 75 min.", "phono3py and FourPhonon, phonon Boltzmann transport with three-phonon scattering and randomly sampled four-phonon processes, after a fit of force constants to given forces (6 atoms, 2,025 three-phonon q-points): 2.3 min on 16 vCPUs (AMD EPYC).", "Together these used 21 vCPU-hours."]}}